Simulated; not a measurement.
{"subject": "Segregation of Sn to the coincidence interface of Rh(111) with N-terminated TiN(111)", "series": ["Guests at the coincidence interface of Rh(111) with N-terminated TiN(111), in which the guest changes", "Sn at the interfaces of Rh (fcc), in which the other material or the faces that meet changes"], "method": "Plane-wave PAW r²SCAN, at a cutoff of 510 eV, with no spin–orbit coupling, zero-point energy or entropy. The periodic cell has 187 sites and one guest for every 1.00 nm² of the interface, 10.7 Å from its images. Its size is fixed, and its second interface, whose atoms are held, is 12.7 Å away across the Rh. The learned potential PET-MAD proposed forms at the interface from 27 starts. r²SCAN relaxed 7 of those forms, mostly the likeliest to be lowest. The perfect crystal, in a cell of 108 sites, was searched likewise. The starts had the guest both on sites and in holes, and an atom that it replaces goes to the perfect crystal. A guest beside a vacancy wasn't tried, and a large one may lie lower there. Nor was it tried on the sites of the TiN or inside that, where it may lie lower. Relaxations ran to 0.015 eV/Å, looser than the program's default, on 4 k-points with a Gaussian smearing of 0.25 eV. Each energy is a single point on 25 k-points, at a smearing of 0.15 eV, with a search for lower electronic states, extrapolated to no smearing. In those the program solves a few k-points and interpolates to the rest, which isn't its default, and the search's trials take a coarser mesh. The other cells' meshes are about as dense. The other methods are such single points on r²SCAN's lowest structures, scaled to their own volume of Rh: PBEsol (480 eV, lengths × 0.9943) and RPBE (480 eV, lengths × 1.0142). Neighbours are an element's atoms up to 1.25 times as far as its nearest. A segregation energy is a form's energy less that of the guest's lowest form in the perfect crystal, so a negative one means that the interface binds it. Whether the guest would dissolve or precipitate isn't tested.", "known_errors": "In our tests on 6 cases at interfaces, twice the area moved the lowest segregation energy by 0.04 eV on average (8% of the mean size, and at most 0.11 eV), and the change in the work of separation by 0.07 eV on average (8% of the mean size, and at most 0.18 eV). Harder searches on other potentials found a form over 0.05 eV lower, in the bulk or at the interface, in none of 20 random cases, and on the faces in 4 of 20. None of those tests had a compound wire or SiO2. ", "lab_check": "Too few measurements could be compared to pass or fail our segregation energies at interfaces. Against the only one, a loosely measured enthalpy at Al's interface with Al₂O₃, r²SCAN bound the guest too weakly, by 57% of the measured size.", "clean_interface": {"method": "r²SCAN", "surface_cells_of_wire_and_partner": [16, 13], "angle_between_their_shortest_lattice_vectors_deg": 13.9, "wire_strain_percent": 0, "partner_principal_strains_percent": [-0.4, -0.4], "wire_thickness_A": 12.7, "partner_thickness_A": 8.9, "wire_atoms_in_a_full_layer": 16, "wire_atoms_added_at_the_interface": 0, "wires_outer_layers": [{"atoms": 16, "spacing_from_the_partners_first_layer_A": 1.83}], "pairs_across_the_interface": {"Rh-N": {"shortest_A": 1.98, "within_2.56_A": {"pairs_per_nm2": 19.0, "mean_A": 2.12}}, "Rh-Ti": {"shortest_A": 2.86, "within_3.62_A": {"pairs_per_nm2": 33.0, "mean_A": 3.22}}}, "work_of_separation_J_m2": 2.13, "work_of_parting_one_layer_within_the_wire_J_m2": 4.41, "found_by": "learned potentials' searches over translations and the number of the wire's atoms, with the lowest forms relaxed in r²SCAN. The orientation and termination were chosen, and the interface was kept sharp."}, "in_the_perfect_crystal": [{"form": "in place of Rh", "r²SCAN": {"site_without_the_guest": {"neighbours": "12 Rh at a mean 2.69 Å", "Voronoi_volume_A3": 13.7}, "guest_to_neighbours_A": {"Rh": [2.73, 2.73, 2.73, 2.73, 2.73, 2.73, 2.73, 2.73, 2.73, 2.73, 2.73, 2.73]}, "guest_Voronoi_volume_A3": 14.4, "largest_move_of_the_host_A": 0.04, "guest_Bader_charge_e": 0.91}}], "at_the_interface": [{"form": "in place of Rh, 3.1 Å from the plane", "such_places_per_nm2": 1.0, "r²SCAN": {"site_without_the_guest": {"neighbours": "12 Rh at a mean 2.68 Å", "Voronoi_volume_A3": 13.6}, "guest_to_neighbours_A": {"Rh": [2.7, 2.7, 2.7, 2.71, 2.71, 2.71, 2.74, 2.74, 2.74, 2.76, 2.76, 2.76]}, "guest_Voronoi_volume_A3": 14.4, "largest_move_of_the_host_A": 0.07, "guest_Bader_charge_e": 0.94, "segregation_energy_eV": -0.22}}, {"form": "in place of Rh, 3.1 Å from the plane (the roomiest site)", "such_places_per_nm2": 3.0, "r²SCAN": {"site_without_the_guest": {"neighbours": "12 Rh at a mean 2.69 Å", "Voronoi_volume_A3": 13.8}, "guest_to_neighbours_A": {"Rh": [2.67, 2.71, 2.71, 2.72, 2.73, 2.74, 2.75, 2.76, 2.76, 2.77, 2.78, 2.79]}, "guest_Voronoi_volume_A3": 14.5, "largest_move_of_the_host_A": 0.08, "guest_Bader_charge_e": 0.89, "segregation_energy_eV": -0.15}}, {"form": "in place of Rh, 3.1 Å from the plane", "such_places_per_nm2": 3.0, "r²SCAN": {"site_without_the_guest": {"neighbours": "12 Rh at a mean 2.69 Å", "Voronoi_volume_A3": 13.8}, "guest_to_neighbours_A": {"Rh": [2.64, 2.71, 2.72, 2.74, 2.75, 2.75, 2.75, 2.75, 2.75, 2.75, 2.78, 2.79]}, "guest_Voronoi_volume_A3": 14.5, "largest_move_of_the_host_A": 0.12, "guest_Bader_charge_e": 0.9, "segregation_energy_eV": -0.14}}, {"form": "in place of Rh, 3.1 Å from the plane", "such_places_per_nm2": 3.0, "r²SCAN": {"site_without_the_guest": {"neighbours": "12 Rh at a mean 2.68 Å", "Voronoi_volume_A3": 13.7}, "guest_to_neighbours_A": {"Rh": [2.68, 2.7, 2.71, 2.72, 2.73, 2.73, 2.73, 2.75, 2.75, 2.75, 2.76, 2.77]}, "guest_Voronoi_volume_A3": 14.4, "largest_move_of_the_host_A": 0.09, "guest_Bader_charge_e": 0.92, "segregation_energy_eV": -0.11}}, {"form": "in place of Rh, 3.1 Å from the plane", "such_places_per_nm2": 3.0, "r²SCAN": {"site_without_the_guest": {"neighbours": "12 Rh at a mean 2.69 Å", "Voronoi_volume_A3": 13.7}, "guest_to_neighbours_A": {"Rh": [2.67, 2.7, 2.72, 2.73, 2.73, 2.73, 2.75, 2.75, 2.75, 2.75, 2.76, 2.76]}, "guest_Voronoi_volume_A3": 14.4, "largest_move_of_the_host_A": 0.09, "guest_Bader_charge_e": 0.9, "segregation_energy_eV": -0.11}}, {"form": "in place of Rh, 3.1 Å from the plane", "such_places_per_nm2": 3.0, "r²SCAN": {"site_without_the_guest": {"neighbours": "12 Rh at a mean 2.68 Å", "Voronoi_volume_A3": 13.6}, "guest_to_neighbours_A": {"Rh": [2.7, 2.71, 2.71, 2.72, 2.73, 2.73, 2.73, 2.73, 2.74, 2.74, 2.74, 2.75]}, "guest_Voronoi_volume_A3": 14.3, "largest_move_of_the_host_A": 0.07, "guest_Bader_charge_e": 0.89, "segregation_energy_eV": -0.05}}, {"form": "in place of Rh, 0.9 Å from the plane (the tightest site)", "such_places_per_nm2": 3.0, "r²SCAN": {"site_without_the_guest": {"neighbours": "2 N at a mean 2.25 Å, 9 Rh at a mean 2.70 Å and 1 Ti at a mean 2.87 Å", "Voronoi_volume_A3": 12.8}, "guest_to_neighbours_A": {"N": [2.41, 2.48], "Rh": [2.57, 2.59, 2.68, 2.69, 2.7, 2.72, 2.72, 2.79, 2.86], "Ti": [3.14, 3.69, 3.73]}, "guest_Voronoi_volume_A3": 13.6, "largest_move_of_the_host_A": 0.12, "guest_Bader_charge_e": 1.16, "segregation_energy_eV": 0.3}}], "lowest_form": {"segregation_energy_eV": {"r²SCAN": -0.22, "PBEsol": -0.21, "RPBE": -0.2}, "agreement": "The methods agree on the sign. In r²SCAN, PBEsol and RPBE the interface binds the guest. They span 0.02 eV, or 9% of the largest."}, "cohesion": {"method": "The cell is parted between its two materials by 13 Å of vacuum, with a dipole correction, and relaxed. The change in the work of separation is the guest's energy on the faces less that in its lowest form at the interface (Rice and Wang's measure), so a positive one strengthens it and a negative one embrittles it. This is ideal brittle parting, with no plasticity, and it matters only as far as the guest gathers there. r²SCAN relaxed 4 of the potential's forms on the faces. The two materials stay joined at the cell's second interface.", "lab_check": "This sort missed its lab check, of the sign of a guest's effect on adhesion. With the guest in the lowest form that counted on either face, r²SCAN (in some cases r²SCAN+rVV10) had the right sign in 12 of 13 cases where it lowers a measured adhesion, and in 6 of 11 where it raises one (3 of 11 before we found values on oxides' faces unsound, and stopped counting them). With the guest kept on the wire's face those were 9 of 13 and 9 of 11. Most of the measurements are loose, and a bare face can be far more reactive than a real one.", "doubts": ["Some of these results are doubtful; see the notes after them."], "with_the_guest_on_the_face_of_the_wire": {"form": "in place of Rh, 0.3 Å beyond the outermost plane of the face of Rh", "r²SCAN": {"site_without_the_guest": {"neighbours": "9 Rh at a mean 2.68 Å"}, "guest_off_that_site_A": 0.34, "guest_to_neighbours_A": {"Rh": [2.76, 2.76, 2.76, 2.76, 2.76, 2.76, 2.92, 2.92, 2.92]}, "largest_move_of_the_host_A": 0.06, "guest_Bader_charge_e": 0.61, "change_in_work_function_eV": -0.08, "segregation_energy_eV": -1.47}, "change_in_work_of_separation_eV_per_guest": {"r²SCAN": -1.25, "PBEsol": -1.38, "RPBE": -1.14}, "at_this_coverage": {"r²SCAN": {"J_m2": -0.2, "percent_of_the_clean_work": -9.4}}, "agreement": "The methods agree on the sign. In r²SCAN, PBEsol and RPBE it lowers the work of separation of the interface. They span 0.24 eV, or 17% of the largest."}, "with_the_guest_on_the_face_of_the_other_material": {"form": "added, 1.6 Å beyond the outermost plane of the face of TiN", "r²SCAN": {"guest_to_neighbours_A": {"N": [2.25, 2.25, 2.26], "Ti": [3.06, 3.07, 3.07]}, "largest_move_of_the_host_A": 0.15, "guest_Bader_charge_e": 1.32, "change_in_work_function_eV": -1.37, "segregation_energy_eV": -1.03}, "change_in_work_of_separation_eV_per_guest": {"r²SCAN": -0.81, "PBEsol": -1.23, "RPBE": -0.71}, "at_this_coverage": {"r²SCAN": {"J_m2": -0.13, "percent_of_the_clean_work": -6.1}}, "agreement": "The methods agree on the sign. In r²SCAN, PBEsol and RPBE it lowers the work of this parting, which isn't the easiest. They span 0.52 eV, or 42% of the largest."}, "notes_on_the_results": {"doubts": ["In r²SCAN, on the faces, the cell without the guest is magnetic, which may be an artefact."]}}, "structure": {"about": "The lowest form at the interface, relaxed in r²SCAN, in Å, from the guest outwards. The interface is normal to z.", "cell": [[10.749, 0.0, 0.0], [-5.375, 9.309, 0.0], [-5.375, 3.103, 21.653]], "atoms": "Sn 0.00 0.00 0.00; Rh -1.35 -2.34 -0.05; Rh -1.35 2.34 -0.05; Rh 2.70 0.00 -0.05; Rh 1.33 -0.85 2.20; Rh 0.07 1.58 2.21; Rh -1.40 -0.73 2.20; Rh 1.36 2.38 -0.05; Rh -2.74 -0.01 -0.05; Rh 1.38 -2.37 -0.04; Rh 1.36 0.78 -2.27; Rh -1.36 0.78 -2.27; Rh 0.00 -1.57 -2.27; Rh 2.68 1.62 2.18; Rh -2.75 1.51 2.18; Rh -0.01 3.09 -2.25; Rh 0.06 -3.14 2.18; Rh 2.68 -1.54 -2.25; Rh -2.68 -1.55 -2.25; N -1.64 0.47 3.91; N 1.23 1.18 3.91; N 0.41 -1.66 3.91; Rh -1.27 3.83 2.13; Rh 3.95 -0.82 2.13; Rh -2.68 -3.01 2.13; Rh 4.00 2.35 -0.05; Rh 0.04 -4.64 -0.05; Rh -4.04 2.29 -0.05; Rh 4.03 -2.33 -0.07; Rh 2.69 3.10 -2.25; Rh -4.03 0.78 -2.25; Rh 1.34 -3.89 -2.25; Rh -2.70 3.09 -2.26; Rh 4.03 0.79 -2.26; Rh -1.33 -3.88 -2.26; Rh 1.41 3.95 2.13; Rh 2.71 -3.20 2.13; Rh -4.13 -0.75 2.13; Rh 0.00 1.55 -4.45; Rh 1.34 -0.78 -4.45; Rh -1.34 -0.78 -4.45; Ti -0.40 1.67 4.98; Ti -1.24 -1.19 4.98; Ti 1.65 -0.48 4.98; N -0.85 3.35 4.03; N -2.47 -2.41 4.03; N 3.33 -0.94 4.03; Rh -2.68 -4.62 -0.07; Rh 5.34 -0.01 -0.06; Rh -2.67 4.63 -0.07; Rh -2.69 1.55 -4.46; Rh 2.69 1.56 -4.46; Rh 0.00 -3.11 -4.46; Rh -3.98 3.78 2.12; N -3.67 2.63 3.91; Ti 2.47 2.33 4.96; Ti -3.26 0.97 4.96; Ti 0.79 -3.31 4.96; Rh 4.02 -3.88 -2.25; Rh 5.38 -1.55 -2.25; N -4.49 -0.26 4.03; N 2.02 4.02 4.03; N 2.47 -3.76 4.03; Rh 1.34 3.88 -4.44; Rh -4.03 -0.78 -4.44; Rh 2.69 -3.10 -4.44; Rh -1.34 3.88 -4.45; Rh -2.69 -3.10 -4.45; Rh 4.03 -0.78 -4.45; Rh -5.49 1.56 2.12; N 0.00 0.00 6.30; Rh 5.37 -3.10 2.09; Rh -5.38 3.10 -2.24; Rh 0.00 0.00 -6.62; Ti 0.39 4.52 4.95; Ti -4.11 -1.93 4.96; Ti 3.72 -2.60 4.96; Ti -2.50 3.87 4.92; N -2.06 2.14 6.29; N -0.82 -2.86 6.29; N 2.89 0.71 6.29; N 0.83 2.85 6.30; N -2.88 -0.72 6.30; N 2.06 -2.14 6.30; Rh 6.71 -2.33 -0.07; Rh 5.38 -4.65 -0.07; Rh -5.37 1.54 -4.44; Rh -4.03 3.88 -4.44; Rh 1.33 2.30 -6.64; Rh -2.66 -0.01 -6.64; Rh 1.33 -2.30 -6.64; Rh 2.70 0.01 -6.64; Rh -1.36 2.33 -6.64; Rh -1.34 -2.35 -6.64; N 5.38 -3.10 4.08; Rh 5.37 -3.10 -4.45; Ti -1.64 0.46 7.52; Ti 1.23 1.19 7.52; Ti 0.42 -1.66 7.52; Ti -5.37 3.10 4.82; Ti -6.15 0.23 4.92; N -6.63 1.86 3.91; Rh -6.66 3.98 2.12; Rh 6.72 -3.88 -2.25; Rh -4.03 2.33 -6.62; Rh 4.04 2.32 -6.62; Rh -0.01 -4.66 -6.62; Rh 4.04 -2.29 -6.65; N -4.96 1.44 6.25; N -1.24 5.01 6.31; N -3.72 -3.59 6.31; N 4.97 -1.43 6.31; Ti -0.85 3.32 7.49; Ti -2.45 -2.40 7.49; Ti 3.31 -0.93 7.49; N -5.82 4.81 3.91; Rh 2.67 -4.62 -6.62; Rh 5.41 0.00 -6.62; N -4.14 4.29 6.25; Ti -3.73 2.64 7.46; Ti -4.52 -0.22 7.48; N -0.41 1.66 8.73; N -1.23 -1.19 8.73; N 1.65 -0.48 8.73; Rh -6.72 3.88 -4.44; Rh -1.30 0.83 -8.83; Rh 1.37 0.71 -8.83; Rh -0.07 -1.55 -8.83; N -3.31 0.96 8.69; N 2.49 2.38 8.69; N 0.82 -3.35 8.69; Rh -0.06 3.13 -8.88; Rh -2.68 -1.62 -8.88; Rh 2.74 -1.52 -8.88; Rh -3.94 0.81 -8.80; Rh 2.67 3.00 -8.80; Rh 1.27 -3.82 -8.80; Rh 5.34 -4.67 -6.64; Ti 5.38 -3.11 7.49; Ti -2.92 5.50 7.48; Rh -2.71 3.20 -8.80; Rh 4.13 0.74 -8.80; Rh -1.41 -3.95 -8.80; Rh 6.75 -2.35 -6.65; N 0.41 4.53 8.66; N -4.13 -1.91 8.66; N 3.72 -2.62 8.66; N -2.49 3.81 8.68; N -7.02 3.57 6.25; Ti -6.60 1.91 7.46; Ti 0.00 0.00 10.15; Ti -7.48 5.21 4.92; Rh 3.98 -3.78 -8.81; Ti -2.11 2.13 10.01; Ti 2.91 0.76 10.01; Ti -0.79 -2.90 10.01; Ti 0.78 2.87 10.06; Ti -2.88 -0.77 10.06; Ti 2.10 -2.11 10.06; Rh 5.49 -1.56 -8.81; Ti -5.79 4.76 7.46; N -6.20 0.25 8.68; N -5.37 3.10 8.68; N -0.42 1.66 -10.58; N -1.23 -1.20 -10.58; N 1.65 -0.47 -10.58; Rh -5.37 3.10 -8.78; N -3.32 0.94 -10.71; N 2.48 2.40 -10.71; N 0.85 -3.35 -10.71; Ti -4.97 1.43 10.01; Ti -1.26 5.02 10.02; Rh 8.05 -4.69 -6.62; N 3.67 -2.63 -10.59; N 4.49 0.26 -10.71; Ti -4.13 4.28 10.01; Ti -5.76 -1.42 10.02; Rh 6.66 -3.98 -8.81; Ti -8.68 4.03 7.48; N 2.90 -5.56 -10.71; N -5.37 3.10 -10.76; N -7.43 5.24 8.68; N 6.64 -1.86 -10.59; Ti -7.02 3.59 10.01; N 5.82 -4.82 -10.59; N 8.74 -4.02 -10.71; Ti -9.09 5.70 10.02"}, "run_times": ["relaxations with the learned potential PET-MAD, which propose the guest's sites, 3 runs (108 to 187 atoms): 141 to 280 s each on 16 vCPUs (AMD EPYC).", "r²SCAN relaxation, 4 runs (108 to 109 atoms): 135 to 445 s each on 8 vCPUs (AMD EPYC, Intel Xeon).", "r²SCAN single point, with a search for lower electronic states, in the DFT code, 3 runs (108 to 187 atoms): 35 to 181 s each on one H200.", "r²SCAN single point, with a search for lower electronic states, in the DFT code, 7 runs (108 to 187 atoms): 384 to 2,151 s each on 16 vCPUs (AMD EPYC, AMD EPYC 9755, Intel Xeon).", "PBEsol stresses of the perfect crystal, for its lattice, in the DFT code (1 atoms): 6 s on 16 vCPUs (AMD EPYC).", "PBEsol single point, with a search for lower electronic states, in the DFT code, 2 runs (108 to 187 atoms): 341 to 1,042 s each on 16 vCPUs (AMD EPYC, Intel Xeon).", "PBEsol single point, with a search for lower electronic states, in the DFT code, 4 runs (108 to 188 atoms): 25 to 60 s each on one H100.", "RPBE stresses of the perfect crystal, for its lattice, in the DFT code (1 atoms): 5 s on 16 vCPUs (AMD EPYC).", "RPBE single point, with a search for lower electronic states, in the DFT code (108 atoms): 359 s on 16 vCPUs (Intel Xeon).", "RPBE single point, with a search for lower electronic states, in the DFT code, 3 runs (108 to 187 atoms): 24 to 78 s each on one H200.", "r²SCAN relaxation, 2 runs (187 atoms): 14 to 25 s each on one H200.", "r²SCAN relaxation, 13 runs (187 to 188 atoms): 203 to 1,282 s each on 16 vCPUs (AMD EPYC, AMD EPYC 9755, Intel Xeon, Intel Xeon 6975P-C).", "r²SCAN single point, with a search for lower electronic states, in the DFT code, in which at least one calculation stopped for want of memory: 236 s on 16 vCPUs (Intel Xeon).", "r²SCAN single point, with a search for lower electronic states, in the DFT code, 4 runs (187 to 188 atoms): 1,376 to 4,385 s each on 32 vCPUs (AMD EPYC, Intel Xeon).", "PBEsol single point, with a search for lower electronic states, in the DFT code, 2 runs (187 atoms): 34 to 75 s each on one H200.", "RPBE single point, with a search for lower electronic states, in the DFT code, in which at least one calculation stopped for want of memory: 316 s on 16 vCPUs (Intel Xeon).", "RPBE single point, with a search for lower electronic states, in the DFT code (187 atoms): 727 s on 32 vCPUs (Intel Xeon).", "RPBE single point, with a search for lower electronic states, in the DFT code, 3 runs (187 to 188 atoms): 44 to 74 s each on one H100."]}